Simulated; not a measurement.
{"formula": "Ca2Au3ZnSi4", "space_group": "P-4m2", "property": "plasma frequency and Fermi velocity", "method": {"name": "r²SCAN", "program": "The DFT code and BoltzTraP2 26.3.1", "known_error": "In our tests on 28 metals, its plasma frequencies missed the measured ones by 13% in the median and were mostly too high, most of all in the magnets Fe and FeSn, at 1.7 and 2.6 times the measured."}, "notes": ["BoltzTraP2 interpolated the bands from 702 irreducible k-points. The sums over the Fermi surface are at 300 K, without spin–orbit coupling. The plasma frequency is Drude's, unscreened. All electrons are taken to have one mean free path λ, which isn't calculated. Correlations that make electrons heavier are left out."], "structure": {"cell": {"a": 4.135, "c": 10.843}, "sites": [["Ca", "2g", 0, 0.5, 0.2425], ["Au", "1a", 0, 0, 0], ["Au", "2g", 0, 0.5, 0.6373], ["Zn", "1b", 0.5, 0.5, 0], ["Si", "1c", 0.5, 0.5, 0.5], ["Si", "1d", 0, 0, 0.5], ["Si", "2g", 0, 0.5, 0.8626]], "relaxed_in": "r²SCAN", "starting_structure": "a calculated one from the Alexandria database"}, "values": {"plasma_frequency_eV": 4.54, "rms_fermi_velocity_1e5_m_per_s": 7.63, "resistivity_times_mean_free_path_1e-16_ohm_m2": 19.2, "lowest_plasma_frequency_eV": 3.4, "highest_plasma_frequency_eV": 5.02, "resistivity_times_mean_free_path_along_best_axis_1e-16_ohm_m2": 16.4, "resistivity_times_mean_free_path_along_worst_axis_1e-16_ohm_m2": 29.3}, "ground_state": {"method": "r²SCAN", "program": "dft", "energy_above_hull_meV_per_atom": 36, "magnetic_order": "none"}, "notes_on_the_results": {"notes": ["The plasma frequency is 5.02 eV in the ab plane and 3.40 along c, with a root mean square of 4.54. On their own k-mesh, these sums have 0.25 states per eV and atom at the Fermi level.", "The resistivity times λ is 16.4 × 10⁻¹⁶ Ω m² in the ab plane and 29.3 along c, with a harmonic mean of 19.2."]}, "run_times": {"this_property": ["r²SCAN single point with band energies (10 atoms, 256 k-points, bands at 50 k-points): 28 s on 4 vCPUs (AMD EPYC).", "r²SCAN single point with band energies, 6 runs (10 atoms, 256 k-points): from 13 s (bands at 276 k-points) to 28 s (bands at 320 k-points) on 16 vCPUs (AMD EPYC), summing to 2.0 min.", "BoltzTraP2, band interpolation and Boltzmann transport, 4 runs (10 atoms, 5 bands): from 5 s (276 irreducible k-points) to 10 s (702 irreducible k-points) on 4 vCPUs (AMD EPYC), summing to 28 s.", "Together these used 37 vCPU-minutes."]}}